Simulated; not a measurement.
{"material": "CuS₂ on Si(111)", "family": "metallic compounds on silicon and germanium", "design": {"semiconductor": "Si", "face": "(111)", "contact": "CuS2"}, "name": "CuS₂ on Si(111)", "semiconductor": "Si", "semiconductor_face": "(111)", "contact": "CuS2", "contact_structure": "relaxed from COD 9000742", "contact_space_group": "Pa-3", "spin": "none, so any magnetic order is left out", "terminating_element": null, "segregated_element": null, "method": "Periodic cells of alternating semiconductor and contact, each with two interfaces and its own orientation of the contact, which takes the strain. The learned potential PET-MAD chose each cell's endings and arrangement. Our DFT code then relaxed all but the semiconductor's middle in r²SCAN (PAW, 480 eV). A barrier joins r²SCAN's Fermi level to the bulk's HSE06 band edges through the electrostatic potential in that middle, with spin–orbit coupling in the valence edge. It and the interface energy are means of the cell's two interfaces. The interface energy is against the bulk semiconductor and the strained contact, whose strain energy is the learned potential's, at the chemical potentials given, which are in the middle of any range that is left free, and against the pure element for any added atoms. That with no reservoir has each cell at the potentials that favour it least, of those that the two crystals allow. A relaxation has settled once its forces are under 0.12 eV/Å and the next step promises under 0.03 eV, or once they are under 0.35 eV/Å and two steps have gained under 0.03 eV.", "check_against_measurements": {"summary": "This method failed its comparison with measurements on such contacts. Against published barriers of 12 compound contacts on Si and Ge, half of them sputtered nitrides and most with one reading, it was 0.30 eV off (root mean square). The difference between two contacts was 0.36 eV off, which is worse than the 0.26 eV of predicting none, and had the right sign in only 7 of 18 pairs that differ by 0.2 eV or more. Three of the nitrides, including the worst miss, had an amorphous layer at the interface, which the calculation lacks, but it fails without them too. SiGe and interface energies are unchecked. So these values are this method's, and aren't known to be a real contact's.", "properties": {}}, "notes": ["every interface is clean and at 0 K; the search lets the outer 3 to 4 Å of each crystal mix, which for a reactive metal can take up most or all of the contact, as that may be only 11 Å thick", "the search is short and can miss the lowest arrangement, and the barriers have no image lowering or band bending", "the k-mesh is shifted to leave out the zone's centre, so states at a band's very edge aren't sampled; a negative barrier means that the Fermi level lies in the band, and its size is rough", "VASP supplied the band edges' small steps from the k-mesh to the true extrema, and the spin–orbit shift"], "caution": "Some of these results are doubtful; see the notes after them.", "electron_barrier_eV": 0.63, "hole_barrier_eV": 0.49, "hse06_band_gap_eV": 1.12, "interface_energy_J_per_m2": -0.41, "interface_energy_with_no_reservoir_J_per_m2": -0.41, "values_are": "means over the cells", "cells_without_a_result": 0, "barrier_standard_error_eV": 0.1, "barrier_standard_error_is": "from the 0.14 eV by which such a contact's cells usually scatter", "chemical_potentials_against_the_elements_eV": {"Si": 0.0, "Cu": -0.28, "S": -0.14}, "cells": [{"contact_face": "(111)", "contact_strains_percent": [-6.0, -6.0], "area_angstrom2": 51.3, "formula": "Cu16S32Si65", "electron_barrier_eV": 0.64, "hole_barrier_eV": 0.48, "interface_energy_J_per_m2": -0.5, "k_mesh": [4, 4, 1], "largest_force_eV_per_angstrom": 0.042, "relaxation_settled": true, "thickest_mixed_layer_angstrom": 0.6, "contact_atoms": 48, "contact_atoms_over_3.6_angstrom_from_the_semiconductors": 38, "structure_from_the_learned_potential": {"lattice_angstrom": [[7.693, 0.0, 0.0], [-3.846, 6.662, 0.0], [3.849, -2.148, 41.667]], "species": ["Cu", "Cu", "S", "S", "S", "Cu", "S", "Cu", "Si", "S", "S", "S", "S", "Si", "Si", "Si", "Si", "Si", "Si", "Si", "Si", "Si", "Si", "Si", "Si", "Si", "Si", "Si", "Si", "Si", "Si", "Si", "Si", "Si", "Si", "Si", "Si", "Si", "Si", "Si", "Si", "Si", "Si", "Si", "Si", "Si", "Si", "Si", "Si", "Si", "Si", "Si", "Si", "Si", "Si", "Si", "Si", "Si", "Si", "Si", "Si", "Si", "Si", "Si", "Si", "Si", "Si", "Si", "Si", "Si", "Si", "Si", "Si", "Si", "Si", "Si", "Si", "S", "S", "S", "S", "Cu", "Cu", "Cu", "Cu", "S", "S", "S", "S", "S", "S", "S", "S", "Cu", "Cu", "Cu", "Cu", "S", "S", "S", "S", "S", "S", "S", "S", "Cu", "Cu", "Cu", "Cu", "S", "S", "S", "S"], "cartesian_positions_angstrom": [[5.357, 0.175, -17.582], [2.763, 1.03, -17.488], [2.114, 3.051, -16.899], [3.572, 6.414, -16.889], [-1.775, 3.449, -16.683], [3.914, 4.268, -16.725], [-0.08, 6.224, -16.089], [5.844, 2.628, -14.59], [0.035, 6.568, -14.058], [0.107, 2.258, -13.644], [3.852, 2.053, -13.597], [1.866, 5.631, -13.495], [-1.811, 5.634, -13.483], [-0.012, 2.242, -11.572], [3.865, 2.208, -11.393], [1.921, 5.571, -11.344], [-1.896, 5.584, -11.333], [1.901, 3.311, -10.655], [-1.894, 3.331, -10.641], [0.006, 0.054, -10.624], [0.017, 6.677, -10.522], [1.933, 3.326, -8.283], [5.774, 3.328, -8.273], [-3.84, 6.669, -8.264], [0.008, 6.669, -8.191], [3.852, 4.442, -7.472], [0.008, 4.428, -7.464], [1.92, 1.118, -7.453], [5.787, 1.118, -7.45], [1.923, 1.11, -5.104], [0.0, 4.442, -5.104], [5.77, 1.11, -5.104], [3.846, 4.442, -5.104], [3.846, 2.221, -4.318], [1.923, 5.552, -4.318], [0.0, 2.221, -4.318], [-1.923, 5.552, -4.318], [3.846, 2.221, -1.963], [1.923, 5.552, -1.963], [0.0, 2.221, -1.963], [-1.923, 5.552, -1.963], [-1.923, 3.331, -1.178], [-3.846, 6.662, -1.178], [1.923, 3.331, -1.178], [0.0, 6.662, -1.178], [-1.923, 3.331, 1.178], [-3.846, 6.662, 1.178], [1.923, 3.331, 1.178], [0.0, 6.662, 1.178], [0.0, 4.442, 1.963], [1.923, 1.11, 1.963], [3.846, 4.442, 1.963], [5.77, 1.11, 1.963], [0.0, 4.442, 4.318], [1.923, 1.11, 4.318], [3.846, 4.442, 4.318], [5.77, 1.11, 4.318], [1.923, 5.552, 5.104], [3.846, 2.221, 5.104], [-1.923, 5.552, 5.104], [0.0, 2.221, 5.104], [-1.924, 5.538, 7.455], [3.826, 2.22, 7.455], [1.925, 5.562, 7.455], [-0.006, 2.219, 7.477], [-0.007, 6.66, 8.238], [5.743, 3.32, 8.256], [1.918, 3.352, 8.256], [-3.835, 6.648, 8.257], [-0.01, 6.659, 10.591], [5.717, 3.304, 10.614], [1.914, 3.377, 10.615], [-3.815, 6.634, 10.616], [5.793, 1.065, 11.352], [-0.064, 4.43, 11.351], [1.933, 1.158, 11.351], [3.838, 4.438, 11.513], [5.898, 0.959, 13.471], [1.984, 1.302, 13.469], [-0.205, 4.402, 13.47], [3.841, 4.441, 13.701], [4.021, 2.179, 14.486], [1.792, 5.421, 14.497], [-1.98, 5.728, 14.492], [-0.004, 2.223, 14.52], [-0.004, 6.664, 15.594], [1.148, 3.749, 16.161], [0.743, 0.463, 16.161], [5.788, 2.455, 16.172], [2.762, 2.848, 16.872], [3.001, 6.178, 16.868], [-1.926, 4.306, 16.874], [-0.004, 6.663, 17.599], [1.91, 1.127, 18.267], [-0.006, 4.43, 18.271], [3.843, 4.452, 18.272], [5.772, 1.123, 18.275], [-0.007, 2.223, 19.012], [4.628, 2.684, 19.627], [-2.696, 6.021, 19.606], [1.91, 4.657, 19.607], [-1.102, 5.112, 20.423], [3.037, 1.74, 20.409], [1.876, 6.503, 20.389], [-0.001, 2.217, 21.114], [-1.979, 3.294, 21.664], [-3.805, 6.649, 21.615], [-0.002, 6.682, 21.93], [1.915, 3.377, 21.621], [3.829, 4.494, 22.335], [0.895, 4.824, 23.171], [4.91, 1.698, 23.2], [1.869, 0.106, 23.282]]}, "structure_relaxed_in_r2scan": {"lattice_angstrom": [[7.693, 0.0, 0.0], [-3.846, 6.662, 0.0], [3.882, -2.163, 41.693]], "species": ["Cu", "Cu", "S", "S", "S", "Cu", "S", "Cu", "Si", "S", "S", "S", "S", "Si", "Si", "Si", "Si", "Si", "Si", "Si", "Si", "Si", "Si", "Si", "Si", "Si", "Si", "Si", "Si", "Si", "Si", "Si", "Si", "Si", "Si", "Si", "Si", "Si", "Si", "Si", "Si", "Si", "Si", "Si", "Si", "Si", "Si", "Si", "Si", "Si", "Si", "Si", "Si", "Si", "Si", "Si", "Si", "Si", "Si", "Si", "Si", "Si", "Si", "Si", "Si", "Si", "Si", "Si", "Si", "Si", "Si", "Si", "Si", "Si", "Si", "Si", "Si", "S", "S", "S", "S", "Cu", "Cu", "Cu", "Cu", "S", "S", "S", "S", "S", "S", "S", "S", "Cu", "Cu", "Cu", "Cu", "S", "S", "S", "S", "S", "S", "S", "S", "Cu", "Cu", "Cu", "Cu", "S", "S", "S", "S"], "cartesian_positions_angstrom": [[5.335, 0.211, -17.549], [2.782, 1.008, -17.506], [2.15, 3.066, -16.946], [3.566, 6.461, -16.875], [-1.786, 3.444, -16.707], [3.92, 4.321, -16.716], [-0.081, 6.211, -16.08], [5.866, 2.612, -14.621], [0.035, 6.558, -14.036], [0.116, 2.237, -13.646], [3.874, 2.037, -13.604], [1.864, 5.614, -13.501], [-1.813, 5.633, -13.482], [-0.017, 2.231, -11.562], [3.865, 2.204, -11.382], [1.912, 5.567, -11.341], [-1.904, 5.579, -11.322], [1.9, 3.309, -10.659], [-1.892, 3.327, -10.64], [-0.002, 0.045, -10.621], [0.01, 6.674, -10.524], [1.936, 3.323, -8.286], [5.773, 3.325, -8.273], [-3.841, 6.664, -8.262], [0.008, 6.666, -8.191], [3.851, 4.44, -7.472], [0.009, 4.425, -7.468], [1.918, 1.117, -7.455], [5.786, 1.116, -7.452], [1.923, 1.11, -5.104], [0.0, 4.442, -5.104], [5.77, 1.11, -5.104], [3.846, 4.442, -5.104], [3.846, 2.221, -4.318], [1.923, 5.552, -4.318], [0.0, 2.221, -4.318], [-1.923, 5.552, -4.318], [3.846, 2.221, -1.963], [1.923, 5.552, -1.963], [0.0, 2.221, -1.963], [-1.923, 5.552, -1.963], [-1.923, 3.331, -1.178], [-3.846, 6.662, -1.178], [1.923, 3.331, -1.178], [0.0, 6.662, -1.178], [-1.923, 3.331, 1.178], [-3.846, 6.662, 1.178], [1.923, 3.331, 1.178], [0.0, 6.662, 1.178], [0.0, 4.442, 1.963], [1.923, 1.11, 1.963], [3.846, 4.442, 1.963], [5.77, 1.11, 1.963], [0.0, 4.442, 4.318], [1.923, 1.11, 4.318], [3.846, 4.442, 4.318], [5.77, 1.11, 4.318], [1.923, 5.552, 5.104], [3.846, 2.221, 5.104], [-1.923, 5.552, 5.104], [0.0, 2.221, 5.104], [-1.926, 5.542, 7.453], [3.821, 2.222, 7.454], [1.92, 5.568, 7.454], [-0.009, 2.225, 7.479], [-0.014, 6.665, 8.239], [5.734, 3.325, 8.251], [1.915, 3.36, 8.252], [-3.838, 6.653, 8.25], [-0.017, 6.668, 10.594], [5.711, 3.312, 10.612], [1.912, 3.385, 10.613], [-3.819, 6.64, 10.611], [5.79, 1.072, 11.35], [-0.07, 4.436, 11.35], [1.922, 1.169, 11.354], [3.833, 4.449, 11.517], [5.858, 0.973, 13.482], [1.954, 1.319, 13.485], [-0.218, 4.408, 13.481], [3.825, 4.467, 13.718], [4.008, 2.201, 14.534], [1.772, 5.426, 14.524], [-1.983, 5.729, 14.496], [-0.028, 2.218, 14.552], [-0.023, 6.659, 15.602], [1.132, 3.763, 16.164], [0.739, 0.44, 16.145], [5.812, 2.466, 16.161], [2.754, 2.855, 16.842], [2.997, 6.189, 16.873], [-1.93, 4.286, 16.933], [-0.017, 6.674, 17.59], [1.925, 1.12, 18.268], [0.003, 4.428, 18.294], [3.843, 4.44, 18.269], [5.772, 1.116, 18.267], [0.016, 2.197, 19.031], [4.639, 2.659, 19.607], [-2.68, 6.012, 19.627], [1.936, 4.66, 19.59], [-1.076, 5.09, 20.423], [3.05, 1.728, 20.425], [1.884, 6.493, 20.419], [0.02, 2.2, 21.123], [-1.952, 3.264, 21.647], [-3.802, 6.628, 21.622], [0.013, 6.678, 21.929], [1.934, 3.375, 21.615], [3.864, 4.472, 22.36], [0.92, 4.844, 23.204], [4.933, 1.705, 23.214], [1.877, 0.102, 23.284]]}}, {"contact_face": "(111)", "contact_strains_percent": [-6.0, -6.0], "area_angstrom2": 51.3, "formula": "Cu16S32Si64", "electron_barrier_eV": 0.62, "hole_barrier_eV": 0.5, "interface_energy_J_per_m2": -0.31, "k_mesh": [4, 4, 1], "largest_force_eV_per_angstrom": 0.07, "relaxation_settled": true, "thickest_mixed_layer_angstrom": 0.0, "contact_atoms": 48, "contact_atoms_over_3.6_angstrom_from_the_semiconductors": 40, "structure_from_the_learned_potential": {"lattice_angstrom": [[7.693, 0.0, 0.0], [-3.846, 6.662, 0.0], [1.922, -3.339, 40.033]], "species": ["S", "S", "S", "S", "Cu", "Cu", "Cu", "Cu", "S", "S", "S", "S", "Si", "Si", "Si", "Si", "Si", "Si", "Si", "Si", "Si", "Si", "Si", "Si", "Si", "Si", "Si", "Si", "Si", "Si", "Si", "Si", "Si", "Si", "Si", "Si", "Si", "Si", "Si", "Si", "Si", "Si", "Si", "Si", "Si", "Si", "Si", "Si", "Si", "Si", "Si", "Si", "Si", "Si", "Si", "Si", "Si", "Si", "Si", "Si", "Si", "Si", "Si", "Si", "Si", "Si", "Si", "Si", "Si", "Si", "Si", "Si", "Si", "Si", "Si", "Si", "S", "S", "S", "S", "Cu", "Cu", "Cu", "Cu", "S", "S", "S", "S", "S", "S", "S", "S", "Cu", "Cu", "Cu", "Cu", "S", "S", "S", "S", "S", "S", "S", "S", "Cu", "Cu", "Cu", "Cu", "S", "S", "S", "S"], "cartesian_positions_angstrom": [[5.804, 0.24, -16.172], [4.608, 4.91, -16.172], [1.158, 1.537, -16.17], [0.012, 4.453, -15.593], [1.817, 3.23, -14.554], [0.167, 6.631, -14.548], [-3.839, 6.672, -14.552], [-1.952, 3.496, -14.546], [3.857, 2.227, -13.722], [-1.854, 5.766, -13.484], [-0.198, 2.174, -13.482], [2.088, 5.404, -13.483], [3.857, 2.226, -11.528], [-1.892, 5.611, -11.364], [-0.046, 2.215, -11.362], [1.973, 5.512, -11.363], [5.738, 3.362, -10.629], [1.931, 3.286, -10.628], [3.901, 0.028, -10.629], [-3.835, 6.666, -10.559], [1.931, 3.312, -8.265], [5.758, 3.342, -8.266], [0.023, 6.675, -8.266], [3.853, 6.663, -8.218], [0.006, 4.443, -7.478], [1.94, 1.103, -7.455], [5.778, 1.125, -7.455], [3.84, 4.437, -7.455], [1.923, 1.11, -5.104], [0.0, 4.442, -5.104], [5.77, 1.11, -5.104], [3.846, 4.442, -5.104], [3.846, 2.221, -4.318], [1.923, 5.552, -4.318], [0.0, 2.221, -4.318], [-1.923, 5.552, -4.318], [3.846, 2.221, -1.963], [1.923, 5.552, -1.963], [0.0, 2.221, -1.963], [-1.923, 5.552, -1.963], [-1.923, 3.331, -1.178], [-3.846, 6.662, -1.178], [1.923, 3.331, -1.178], [0.0, 6.662, -1.178], [-1.923, 3.331, 1.178], [-3.846, 6.662, 1.178], [1.923, 3.331, 1.178], [0.0, 6.662, 1.178], [0.0, 4.442, 1.963], [1.923, 1.11, 1.963], [3.846, 4.442, 1.963], [5.77, 1.11, 1.963], [0.0, 4.442, 4.318], [1.923, 1.11, 4.318], [3.846, 4.442, 4.318], [5.77, 1.11, 4.318], [1.923, 5.552, 5.104], [3.846, 2.221, 5.104], [-1.923, 5.552, 5.104], [0.0, 2.221, 5.104], [-1.917, 5.554, 7.454], [3.83, 2.226, 7.454], [-0.008, 2.205, 7.454], [1.918, 5.549, 7.478], [5.763, 3.329, 8.219], [3.839, 0.017, 8.267], [-3.835, 6.651, 8.267], [1.9, 3.317, 8.267], [5.761, 3.328, 10.559], [3.84, 0.045, 10.628], [-3.814, 6.633, 10.628], [1.87, 3.304, 10.628], [3.818, 4.383, 11.36], [-0.047, 4.481, 11.363], [5.817, 1.117, 11.362], [1.915, 1.106, 11.526], [3.783, 4.232, 13.479], [-0.156, 4.594, 13.482], [5.972, 1.163, 13.482], [1.919, 1.108, 13.718], [3.961, 0.114, 14.549], [1.764, 3.374, 14.546], [3.885, 6.505, 14.551], [-1.928, 3.331, 14.555], [1.931, 5.551, 15.595], [-2.67, 5.087, 16.171], [-0.016, 3.101, 16.173], [4.625, 1.798, 16.175], [0.011, 1.246, 16.867], [-1.076, 6.039, 16.863], [3.006, 2.703, 16.871], [1.93, 5.55, 17.605], [0.004, 4.429, 18.264], [1.928, 1.11, 18.26], [5.774, 1.121, 18.266], [3.863, 4.442, 18.268], [-1.914, 3.332, 18.984], [3.846, 0.938, 19.666], [1.122, 2.85, 19.671], [-3.022, 6.2, 19.67], [0.018, 5.724, 20.365], [2.738, 3.807, 20.367], [6.882, 0.46, 20.367], [-1.914, 3.331, 21.048], [3.86, 2.231, 21.769], [1.929, 5.554, 21.773], [-1.903, 5.547, 21.772], [-0.004, 2.218, 21.771], [1.935, 1.112, 22.429], [3.853, 5.418, 23.166], [4.938, 0.618, 23.169], [0.855, 3.959, 23.167]]}, "structure_relaxed_in_r2scan": {"lattice_angstrom": [[7.693, 0.0, 0.0], [-3.846, 6.662, 0.0], [1.829, -3.288, 40.061]], "species": ["S", "S", "S", "S", "Cu", "Cu", "Cu", "Cu", "S", "S", "S", "S", "Si", "Si", "Si", "Si", "Si", "Si", "Si", "Si", "Si", "Si", "Si", "Si", "Si", "Si", "Si", "Si", "Si", "Si", "Si", "Si", "Si", "Si", "Si", "Si", "Si", "Si", "Si", "Si", "Si", "Si", "Si", "Si", "Si", "Si", "Si", "Si", "Si", "Si", "Si", "Si", "Si", "Si", "Si", "Si", "Si", "Si", "Si", "Si", "Si", "Si", "Si", "Si", "Si", "Si", "Si", "Si", "Si", "Si", "Si", "Si", "Si", "Si", "Si", "Si", "S", "S", "S", "S", "Cu", "Cu", "Cu", "Cu", "S", "S", "S", "S", "S", "S", "S", "S", "Cu", "Cu", "Cu", "Cu", "S", "S", "S", "S", "S", "S", "S", "S", "Cu", "Cu", "Cu", "Cu", "S", "S", "S", "S"], "cartesian_positions_angstrom": [[5.873, 0.224, -16.184], [4.662, 4.864, -16.188], [1.196, 1.524, -16.179], [0.044, 4.426, -15.602], [1.819, 3.216, -14.556], [0.183, 6.64, -14.596], [-3.841, 6.644, -14.578], [-1.941, 3.497, -14.535], [3.846, 2.249, -13.739], [-1.881, 5.789, -13.495], [-0.218, 2.166, -13.489], [2.043, 5.416, -13.488], [3.847, 2.231, -11.529], [-1.917, 5.616, -11.36], [-0.061, 2.217, -11.353], [1.954, 5.518, -11.35], [5.724, 3.367, -10.626], [1.921, 3.287, -10.628], [3.882, 0.031, -10.629], [-3.852, 6.671, -10.55], [1.928, 3.309, -8.263], [5.752, 3.346, -8.262], [0.02, 6.678, -8.264], [3.847, 6.664, -8.211], [0.003, 4.445, -7.483], [1.935, 1.102, -7.453], [5.772, 1.129, -7.455], [3.834, 4.438, -7.454], [1.923, 1.11, -5.104], [0.0, 4.442, -5.104], [5.77, 1.11, -5.104], [3.846, 4.442, -5.104], [3.846, 2.221, -4.318], [1.923, 5.552, -4.318], [0.0, 2.221, -4.318], [-1.923, 5.552, -4.318], [3.846, 2.221, -1.963], [1.923, 5.552, -1.963], [0.0, 2.221, -1.963], [-1.923, 5.552, -1.963], [-1.923, 3.331, -1.178], [-3.846, 6.662, -1.178], [1.923, 3.331, -1.178], [0.0, 6.662, -1.178], [-1.923, 3.331, 1.178], [-3.846, 6.662, 1.178], [1.923, 3.331, 1.178], [0.0, 6.662, 1.178], [0.0, 4.442, 1.963], [1.923, 1.11, 1.963], [3.846, 4.442, 1.963], [5.77, 1.11, 1.963], [0.0, 4.442, 4.318], [1.923, 1.11, 4.318], [3.846, 4.442, 4.318], [5.77, 1.11, 4.318], [1.923, 5.552, 5.104], [3.846, 2.221, 5.104], [-1.923, 5.552, 5.104], [0.0, 2.221, 5.104], [-1.908, 5.554, 7.453], [3.837, 2.228, 7.453], [0.001, 2.2, 7.454], [1.923, 5.546, 7.483], [5.773, 3.328, 8.21], [3.845, 0.02, 8.261], [-3.826, 6.646, 8.261], [1.906, 3.314, 8.264], [5.783, 3.321, 10.547], [3.856, 0.041, 10.625], [-3.794, 6.623, 10.625], [1.894, 3.298, 10.628], [3.846, 4.374, 11.356], [-0.024, 4.474, 11.35], [5.838, 1.112, 11.349], [1.932, 1.097, 11.527], [3.821, 4.198, 13.49], [-0.106, 4.576, 13.486], [6.003, 1.161, 13.484], [1.944, 1.078, 13.736], [3.983, 0.106, 14.556], [1.769, 3.349, 14.578], [3.895, 6.496, 14.538], [-1.901, 3.341, 14.575], [1.934, 5.552, 15.594], [-2.681, 5.108, 16.176], [-0.04, 3.088, 16.176], [4.632, 1.791, 16.175], [0.003, 1.254, 16.906], [-1.086, 6.038, 16.871], [2.992, 2.691, 16.826], [1.933, 5.539, 17.592], [-0.005, 4.45, 18.275], [1.92, 1.12, 18.277], [5.761, 1.116, 18.274], [3.841, 4.431, 18.278], [-1.939, 3.346, 18.992], [3.824, 0.936, 19.646], [1.102, 2.876, 19.662], [-3.035, 6.202, 19.687], [0.005, 5.739, 20.401], [2.726, 3.801, 20.392], [6.866, 0.475, 20.358], [-1.924, 3.332, 21.058], [3.833, 2.226, 21.772], [1.907, 5.558, 21.772], [-1.932, 5.564, 21.776], [-0.014, 2.248, 21.773], [1.89, 1.145, 22.46], [3.822, 5.429, 23.138], [4.906, 0.64, 23.164], [0.824, 3.996, 23.245]]}}], "notes_on_the_results": {"notes": ["a negative interface energy may mean that the two crystals gain by reacting, or may come from where a free chemical potential was put in its range. The barrier is that of the arrangements found, and another search could give a different one"]}, "run_times": ["structure search with the learned potential PET-MAD, 2 runs (112 to 113 atoms): 659 to 954 s each on 16 vCPUs (AMD EPYC).", "r²SCAN relaxation in our DFT code, 2 runs (112 to 113 atoms): 113 to 116 s each on 16 vCPUs (AMD EPYC).", "r²SCAN single point in our DFT code (113 atoms): 418 s on 16 vCPUs (AMD EPYC).", "r²SCAN single point in our DFT code (112 atoms): 126 s on 16 vCPUs (AMD EPYC)."]}